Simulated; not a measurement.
{"formula": "RuP4", "space_group": "P-1", "property": "relaxed structure and ground state", "method": {"name": "PBE+D3", "program": "dft", "in_general": "The crystal is relaxed with density functional theory in a plane-wave PAW code, using PBE+D3, with spin. That is PBE, a GGA functional, with the D3(BJ) correction for dispersion forces. DFT starts from a learned potential's guess (PET-MAD or PET-OMat) where that lies near the starting structure, and from the starting structure too where the guess goes far. A few collinear magnetic orders are tried wherever a moment survives, and the relaxation keeps the starting symmetry unless such an order lowers it. All this is at 0 K, for perfectly ordered crystals, without zero-point energy, spin–orbit coupling or a Hubbard U."}, "structure": {"cell": {"a": 4.693, "b": 7.125, "c": 7.498, "alpha": 111.18, "beta": 90.35, "gamma": 100.44}, "sites": [["Ru", "1a", 0, 0, 0], ["Ru", "2i", 0.0588, 0.6269, 0.3282], ["P", "2i", 0.1754, 0.162, 0.7853], ["P", "2i", 0.204, 0.7035, 0.8751], ["P", "2i", 0.2721, 0.4266, 0.4516], ["P", "2i", 0.3398, 0.9139, 0.5623], ["P", "2i", 0.3916, 0.1672, 0.2308], ["P", "2i", 0.4017, 0.6316, 0.0998]], "relaxed_in": "PBE+D3", "starting_structure": "a measured one from the Crystallography Open Database", "before_relaxation": {"space_group": "P-1", "cell": {"a": 4.713, "b": 7.145, "c": 7.519, "alpha": 111.08, "beta": 90.35, "gamma": 100.48}, "sites": [["Ru", "1a", 0, 0, 0], ["Ru", "2i", 0.0583, 0.6206, 0.3286], ["P", "2i", 0.178, 0.1622, 0.7852], ["P", "2i", 0.2048, 0.7039, 0.8751], ["P", "2i", 0.2729, 0.4271, 0.4511], ["P", "2i", 0.3405, 0.9144, 0.563], ["P", "2i", 0.3914, 0.1679, 0.2315], ["P", "2i", 0.4021, 0.6317, 0.099]]}}, "values": {"volume_Å3_per_atom": 15.28, "density_g_per_cm3": 4.89, "formation_energy_eV_per_atom": -0.534, "band_gap_eV": 1.08, "least_direct_gap_eV": 1.28, "magnetic_order": "none"}, "measured": ["Measured at an unlisted temperature: a = 4.713 Å, b = 7.145 Å, c = 7.519 Å, α = 111.08°, β = 90.35° and γ = 100.48° (Braun and Jeitschko, Zeitschrift für anorganische und allgemeine Chemie 445, 157, 1978; COD 1534314). The relaxed volume is 1.0% smaller. In the measured cell, the relaxed fractional coordinates put every atom within 0.05 Å of its measured place."], "notes_on_the_results": {"notes": ["Relaxed RuP₄: space group P-1, 15 atoms in the primitive cell, 15.28 Å³ per atom, 4.89 g/cm³", "Neighbours: Ru1 and Ru2 have 6 P at 2.31 to 2.39 Å [RuP₆ octahedron, angles 78 to 100°]. P1, P2 and P3 have 2 P at 2.16 to 2.23 Å and 2 Ru at 2.31 to 2.39 Å. P4, P5 and P6 have 3 P at 2.16 to 2.29 Å and 1 Ru at 2.32 to 2.36 Å. The shortest Ru–Ru distance is 3.64 Å.", "Formation energy: −0.534 eV per atom, from hcp Ru (space group P6_3/mmc) and black P (space group Cmce; measured enthalpies usually start from red P or else from white P, which lies higher).", "Magnetism: no moments survive from a start with parallel spins.", "Band gap (PBE+D3): 1.08 eV, indirect, from a point near k = (−0.25, 0.38, 0.27) to a point near k = (−0.19, 0.06, 0.38). At their nearest, the two edges' k-points lie 0.29 Å⁻¹ apart. The least direct gap is 1.28 eV, at a point near k = (−0.22, 0.31, 0.22). Here k is in the reciprocal axes of the conventional cell."]}, "run_times": {"this_calculation": ["PBE+D3 single point (15 atoms, 45 k-points, spin-polarised): 14 s on 4 vCPUs (AMD EPYC).", "PBE+D3 single point (15 atoms, 200 k-points): 12 s on 16 vCPUs (Intel Xeon).", "PBE+D3 relaxation (15 atoms, 45 k-points, 6 steps): 7 s on 16 vCPUs (Intel Xeon).", "PBE+D3 single point with band energies (15 atoms, 45 k-points, bands at 186 k-points): 9 s on 16 vCPUs (Intel Xeon).", "PBE+D3 single point with band energies, 3 runs (15 atoms, 45 k-points): from 6 s (bands at 15 k-points) to 15 s (bands at 84 k-points) on 4 vCPUs (AMD EPYC), summing to 28 s.", "s-dftd3, D3 dispersion energies at several volumes (15 atoms): 1 s on 4 vCPUs (AMD EPYC).", "Together these used 10 vCPU-minutes."]}}